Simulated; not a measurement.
{"property": "XPS core-level shifts at a defect", "host": "monoclinic HfO₂", "formula": "HfO2", "space_group": "P2_1/c", "defect": "Si on a site of Hf next to Ta on a site of Hf", "symbol": "Si_Hf–Ta_Hf(-1)", "charge": -1, "series": ["Core-level shifts of Ta in monoclinic HfO₂", "Core-level shifts of Si in monoclinic HfO₂", "Core-level shifts of the host's atoms around a guest on a site of Hf next to Ta on a site of Hf in monoclinic HfO₂"], "method": "Every value is calculated by DFT, and not measured, in the plane-wave PAW program VASP 6.6.1. The cell has 144 sites, on a lattice from r²SCAN in our DFT code, with one mean-value k-point, a cutoff of 410 eV and the PAW files Hf_sv_GW, O, Si_GW and Ta_pv. The start is the lowest state of this charge in an earlier search of many sites, shapes and spins, in r²SCAN and HSE06. Its relaxation is in the meta-GGA r²SCAN, as a closed shell. That state's bonds, charges and core levels are used to choose at most three atoms, within 5.5 Å of the defect. On that structure, r²SCAN, the screened hybrid HSE06 and the GGA PBEsol give each one's binding energy as the difference of two total energies (ΔSCF), without and with a whole core hole. Its electron leaves the cell, the valence electrons relax, and the atoms and the other core electrons are held. The hole has no spin, and there is no spin–orbit coupling. Such an energy holds a constant of the PAW file, so only its shift is given, from a reference in the same supercell. Our own code aligns each cell with the perfect one by its far atoms' core levels, and takes out the potential of a charged defect's images, as Kumagai and Oba's point charges (Phys. Rev. B 89, 195205) in the crystal's calculated static permittivity. Bader charges are from critic2, with the smooth valence density summed in the whole density's basins, so they can differ from all-electron ones. The warm-ups start from neutral atoms' density, which in a charged cell draws a harmless warning from VASP's mixer (BRMIX).", "definitions": "A positive shift is to a higher binding energy. It's that between two peaks of one sample, with one Fermi level, in the limit of few defects. A defect that moves the Fermi level also moves all the peaks together, which isn't counted. A charged defect's own potential is counted, with no screening by free carriers or by a nearby defect of the other sign. The initial-state part is from the Kohn–Sham core level in the ground state, and the screening part is the rest, which is negative where the electrons screen the hole better than at the reference. The final state is the one that an SCF with a closed shell reached, and there are no satellites, widths or intensities. Few atoms lie beside a dilute defect, so a shift doesn't show that its peak could be seen. A small v is a vacancy.", "lab_check": "This method missed its lab check, whose mark was a mean miss of 25%. On 36 shifts of a host's atom with one or two known bonds changed, r²SCAN's mean miss was 0.63 eV, or 56% of the measured shifts' mean size (59% in HSE06 and 52% in PBEsol). Of the 34 that were measured at 0.3 eV or more, it gave 33 the right sign and 1 almost no shift, but it gave the smaller shift of Si–H in silicon the wrong sign. All are lines of O, C, Si, Ge or As, so no metal's line was checked, and none was measured at a lone defect in a bulk crystal. They are of the same bond at a surface, at an interface or in a film, where its strain, screening and charge differ. Our shift was too large in 13 of the 14 where our defect was charged (mostly O–H), and too small in 15 of the 22 where it was neutral. On 6 shifts between two forms of a guest, mostly in heavily doped or implanted samples, r²SCAN's mean miss was 2.55 eV (89%), with every sign right. Most of that miss is from two shifts in SiO₂ between forms of opposite charge, which it made about 2.5 times too large.", "known_error": "In our tests in r²SCAN, a cell about twice as large moved 35 shifts at 16 charged defects by a mean 0.02 eV (1.5% of their mean size) and at most 0.08, and 12 shifts at 6 neutral ones by a mean 0.04 eV (6%) and at most 0.15, at a deep defect in silicon. A cutoff of 600 eV with harder PAW files for the light elements moved 20 shifts by a mean 0.01 eV (0.7%). Like atoms' core levels in the perfect cells differ by up to 0.04 eV, and mostly by under 0.01, so a shift of under 0.1 eV means little. Searching 61 defects again, with three times the random moves, found a lower state at 7 of their 183 stable charges (4%).", "notes": ["In our test on one pair of gas molecules, the frozen core of this PAW file for Ta made the Ta 4f shift 16% larger than all-electron ΔSCF's in PySCF.", "In our tests on a few gas molecules, the frozen core of this PAW file for Si made Si 2p shifts about 10% larger than all-electron ΔSCF's in PySCF with bonds to F or Cl, and about 20% with bonds to O."], "lines": [{"line": "Ta 4f", "atom": "Ta1", "which": "the defect's own Ta", "neighbours_in_r²SCAN": "7 O at 1.98 to 2.25 Å", "Bader_charge_in_r²SCAN_e": 2.88, "against": "the line of Ta_Hf(+1) in the same crystal", "note": "With the hole the lowest empty level lies only 0.13 eV in PBEsol above the highest filled one, at this k-point. So some charge may have fallen towards that hole, or another final state may lie close by, and this shift is less sure.", "shift_eV": {"r²SCAN": -1.57, "HSE06": -1.61, "PBEsol": -1.44}, "agreement_between_methods": "The three methods agree on the sign. They span 0.17 eV, or 11% of their mean size.", "parts_in_r²SCAN_eV": {"initial_state": -0.91, "screening": -0.66}, "alignment_and_images_included_in_r²SCAN_eV": -0.43, "reference_sites_in_r²SCAN": [{"neighbours": "7 O at 1.94 to 2.21 Å", "Bader_charge_e": 2.94}]}, {"line": "Si 2p", "atom": "Si2", "which": "the defect's own Si", "neighbours_in_r²SCAN": "3 O at 1.75 to 1.81 Å", "Bader_charge_in_r²SCAN_e": 1.9, "against": "the line of Si_Hf(0) in the same crystal", "shift_eV": {"r²SCAN": -3.26, "HSE06": -3.32, "PBEsol": -2.87}, "agreement_between_methods": "The three methods agree on the sign. They span 0.45 eV, or 14% of their mean size.", "parts_in_r²SCAN_eV": {"initial_state": -2.77, "screening": -0.49}, "alignment_and_images_included_in_r²SCAN_eV": -0.24, "reference_sites_in_r²SCAN": [{"neighbours": "4 O at 1.64 to 1.73 Å", "Bader_charge_e": 3.15}]}, {"line": "O 1s", "atom": "O8", "which": "the O whose bonds the defect changes most, or one of several such, which is on or near a site of its own, 2.0 Å from the nearest part of the defect", "neighbours_in_r²SCAN": "1 Ta at 2.02 Å and 2 Hf at 2.10 to 2.12 Å", "Bader_charge_in_r²SCAN_e": -1.25, "against": "the line of O on the same kind of site in the perfect crystal", "shift_eV": {"r²SCAN": -0.65, "HSE06": -0.66, "PBEsol": -0.57}, "shift_from_the_mean_line_of_all_its_sites_eV": {"r²SCAN": -0.4, "HSE06": -0.4, "PBEsol": -0.33}, "agreement_between_methods": "The three methods agree on the sign. They span 0.09 eV, or 14% of their mean size.", "parts_in_r²SCAN_eV": {"initial_state": -0.4, "screening": -0.25}, "alignment_and_images_included_in_r²SCAN_eV": -0.3, "reference_sites_in_r²SCAN": [{"is_this_atom's": true, "share": 0.5, "neighbours": "4 Hf at 2.14 to 2.25 Å", "Bader_charge_e": -1.35, "shift_from_the_mean_eV": 0.24}, {"share": 0.5, "neighbours": "3 Hf at 2.04 to 2.14 Å", "Bader_charge_e": -1.29, "shift_from_the_mean_eV": -0.24}]}], "structure_in_r²SCAN": {"shape": "One Ta lies on a 7-fold site of Hf, with 7 O at 1.98 to 2.25 Å. One Si lies 0.50 Å from a 7-fold site of Hf, with 3 O at 1.75 to 1.81 Å. Those two atoms are 3.89 Å apart.", "largest_force_eV_per_Å": 0.04, "triplet_above_the_closed_shell_at_this_structure_and_k_point_eV": 1.05, "nearest_and_most_shifted_atoms": {"columns": "atom, x, y and z (Å from the defect's middle), Bader charge (e), and initial-state shift (eV; Hf 4f, O 1s, Si 2p and Ta 4f) from its own site in the perfect crystal, or for one of the defect's own atoms from its reference", "rows": ["Ta1 -1.123 -0.290 -1.563 +2.88 -0.91", "Si2 1.123 0.290 1.563 +1.90 -2.77", "O3 1.866 1.645 0.746 -1.46 -0.03", "O4 2.517 -0.772 1.708 -1.46 +0.08", "O5 1.453 0.878 3.241 -1.44 +0.12", "O6 -0.646 1.234 -0.396 -1.26 -0.33", "O7 -2.431 -1.619 -0.850 -1.26 -0.05", "O8 -0.146 -1.391 -0.186 -1.25 -0.40", "O9 -2.830 0.789 -1.865 -1.27 +0.01", "O10 -1.863 -0.929 -3.414 -1.28 +0.12", "O11 0.437 -1.340 -2.597 -1.33 -0.03", "O12 -0.055 1.228 -2.831 -1.34 -0.14", "O13 -1.138 1.439 2.642 -1.31 -0.85", "O14 -0.595 -1.538 2.753 -1.29 -0.73", "Hf15 3.154 -0.271 3.662 +2.63 -0.08", "Hf16 -3.596 0.155 -3.744 +2.65 -0.07", "Hf17 -1.971 -0.258 3.621 +2.65 -0.43", "O18 -2.783 -0.922 1.754 -1.28 -0.34", "Hf19 0.200 -2.881 4.066 +2.63 -0.35", "O20 -0.921 -3.972 2.410 -1.35 -0.34"]}, "references": {"Si_Hf(0)": "One Si lies 0.52 Å from a 7-fold site of Hf, with 4 O at 1.64 to 1.73 Å.", "Ta_Hf(+1)": "One Ta lies on a 7-fold site of Hf, with 7 O at 1.94 to 2.21 Å."}, "primitive_cell_Å": ["5.1136 0.0000 -0.0068", "0.0000 5.1816 0.0000", "-0.8647 0.0000 5.2237"], "supercell_matrix": [[-1, 2, -1], [1, 2, 1], [2, -1, -1]], "nearest_image_Å": 12.4}, "run_times": ["r²SCAN relaxation in VASP, with core levels and a triplet's single point, 3 runs (144 atoms): 533 to 1,618 s each on 16 vCPUs (AMD EPYC, Intel Xeon).", "r²SCAN relaxation of the perfect cell in VASP, with core levels and Bader charges (144 atoms): 341 s on 16 vCPUs (AMD EPYC).", "r²SCAN single point in VASP, and its Bader charges in critic2, 4 runs (144 atoms): 196 to 289 s each on 16 vCPUs (AMD EPYC, Intel Xeon).", "r²SCAN single points without a core hole and with each, in VASP, from a semilocal warm-up, 4 runs (144 atoms): 379 to 1,149 s each on 16 vCPUs (AMD EPYC).", "HSE06 single point without a core hole, in VASP, from a semilocal warm-up, 4 runs (144 atoms): 1,096 to 2,164 s each on 16 vCPUs (AMD EPYC, Intel Xeon).", "HSE06 single point with a core hole, in VASP, from a semilocal warm-up, 7 runs (144 atoms): 1,254 to 2,322 s each on 16 vCPUs (AMD EPYC, Intel Xeon).", "PBEsol single points without a core hole and with each, in VASP, from a semilocal warm-up, 4 runs (144 atoms): 199 to 845 s each on 16 vCPUs (AMD EPYC).", "PBEsol single point without a core hole, in VASP, from a semilocal warm-up (144 atoms): 222 s on 16 vCPUs (AMD EPYC)."]}